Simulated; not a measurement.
{"molecule": "RuO2F", "what": "The cross section and rate for the ionisation of fluorodioxoruthenium by electrons, with its polarisability, in the gas", "formula": "FO2Ru", "about": "Each species is calculated as one molecule in vacuum, in its lowest form found. Molecules are chosen to fill series, and some have never been made.", "series": ["The ions of MO2F, in the gas", "The ions of RuO2X, in the gas", "The ions of RuOₙF, in the gas", "The ions of RuO2Fₙ, in the gas"], "method": {"structure": "The lowest form found of the neutral, a doublet, from starts that the learned potential OrbMol-v2 proposed. It was relaxed in ωB97X-D3(BJ), in PySCF.", "cross_section": "The binary-encounter-Bethe (BEB) model of Kim and Rudd (Phys. Rev. A 50, 3954), a formula with no fitted constant, on the binding and kinetic energies of Hartree–Fock orbitals from PySCF 2.15.1. Those are in def2-TZVP. The level with the largest share (94%) of the orbital that ωB97X-D3(BJ)'s ion lacks is moved to ωB97M-V's vertical ionisation energy, as is any that lies above that, and the others keep Hartree–Fock's energies, which are often too deep. The rates depend strongly on those levels, so they're rougher than the peak. It's the total over all the ions that a collision gives, but leaves out excitation followed by autoionisation. Orbitals of like energies are listed together. Atoms beyond Ne have that basis uncontracted, and SBKJC core potentials, after Huo and Kim (Chem. Phys. Lett. 319, 576). Ionisation from those cores is left out.", "on_G₀W₀'s_levels": "The same sum, on ωB97X-D3(BJ)'s orbitals in that basis, with their binding energies from PySCF's G₀W₀ (density-fitted, by analytic continuation), and with no level moved. Each estimates a band of the photoelectron spectrum, without spin–orbit coupling, though beyond about 20 eV a real band often breaks up into satellites. Levels that DFT puts deeper than 40 eV only keep DFT's energies, and are marked so. A level's make-up is Löwdin's, in the free atoms' orbitals. Each spin has levels of its own, which only roughly stand for the ion's multiplets.", "dipole_and_polarisability": "ωB97M-V without its VV10 term, in PySCF, with all electrons in x2c-TZVPPall and diffuse functions. The polarisability is the electronic part alone, from the dipole in small static fields."}, "checks_against_measurements": ["On 1 measured peak cross section of a transition metal's compound, BEB on Hartree–Fock's levels is off by 0.30 Å² (2.0%), but that is too few to judge. BEB on G₀W₀'s levels is off by 9.7%.", "The rates, and the cross sections away from the peak, aren't checked.", "On 23 measured first photoelectron bands of transition metals' compounds (mostly closed shells), G₀W₀ is off by a mean of 0.25 eV (2.6%) and at most 0.7 eV, which passes the limit of 5% that was set beforehand. Their deeper levels aren't checked.", "On 16 measured polarisabilities (of hydrides, halides, three metallocenes and OsO4), ωB97M-V is off by a mean of 0.31 Å³ (3.6%), which passes the limit of 6% that was set beforehand, as do its trends. It had no case like this one, so this counts as unchecked."], "doubts": ["Some of these results are doubtful; see the notes after them."], "vertical_ionisation_energy_eV": {"ωB97M-V": 11.05, "PBE0-D3(BJ)": 10.86, "r²SCAN-D4": 10.57, "B2GP-PLYP-D3(BJ)": 12.23, "CCSD(T)": 10.86}, "Hartree–Fock_orbitals_[binding_eV,kinetic_eV,electrons]": [[12.3, 64.1, 1, "moved to the ionisation energy"], [12.6, 85.4, 1], [13.1, 69.5, 1], [13.1, 85.2, 1], [14.2, 64.9, 1], [15.1, 59.8, 1], [15.2, 67.4, 1], [15.9, 69.2, 2], [16.1, 80.8, 2], [17.4, 76.4, 3], [17.9, 70.0, 1], [18.4, 66.3, 1], [19.1, 67.5, 3], [19.8, 66.6, 1], [21.0, 63.8, 1], [33.3, 83.3, 1], [34.2, 80.2, 1], [37.3, 88.2, 1], [38.0, 85.6, 1], [41.3, 106.1, 2], [63.5, 60.3, 3], [64.9, 59.2, 3], [91.6, 37.3, 2], [561.9, 794.5, 4], [714.3, 1013.4, 2]], "BEB_cross_section_Å²": {"12 eV": 0.0311, "15 eV": 0.273, "20 eV": 1.31, "30 eV": 3.57, "50 eV": 5.91, "70 eV": 6.85, "100 eV": 7.26, "200 eV": 6.58, "500 eV": 4.3, "1000 eV": 2.73}, "its_peak": {"eV": 108, "Å²": 7.28}, "BEB_rate_coefficient_for_Maxwellian_electrons_m³_per_s": {"kT = 2 eV": {"value": 4.4e-17, "with_the_methods'_highest_and_lowest_ionisation_energies": [3.5e-17, 5.1e-17]}, "kT = 3 eV": {"value": 5.3e-16, "with_the_methods'_highest_and_lowest_ionisation_energies": [4.7e-16, 5.7e-16]}, "kT = 5 eV": {"value": 4.9e-15, "with_the_methods'_highest_and_lowest_ionisation_energies": [4.6e-15, 5.1e-15]}, "kT = 10 eV": {"value": 3.4e-14, "with_the_methods'_highest_and_lowest_ionisation_energies": [3.3e-14, 3.5e-14]}}, "on_G₀W₀'s_levels": {"G₀W₀_levels_[binding_eV,kinetic_eV,electrons,make-up]": [[10.6, 65.0, 1, "55% Ru 4d, 28% O 2p"], [10.9, 65.4, 1, "53% Ru 4d, 30% O 2p"], [11.2, 81.4, 1, "44% Ru 4d, 41% O 2p"], [13.2, 68.3, 2, "97% O 2p"], [13.8, 67.8, 2, "66% O 2p, 24% F 2p"], [14.0, 70.2, 1, "65% O 2p, 24% F 2p"], [14.5, 72.7, 1, "48% O 2p, 41% F 2p"], [14.6, 83.9, 2, "80% F 2p"], [15.1, 72.3, 1, "63% F 2p, 25% Ru 4d"], [15.8, 59.8, 1, "50% Ru 4d, 49% O 2p"], [16.1, 76.6, 2, "36% F 2p, 29% O 2p"], [16.2, 60.4, 1, "54% O 2p, 45% Ru 4d"], [16.2, 71.0, 1, "45% Ru 4d, 45% F 2p"], [17.1, 67.6, 2, "40% O 2p, 38% Ru 4d"], [17.4, 69.1, 2, "37% Ru 4d, 34% O 2p"], [29.9, 86.8, 2, "86% O 2s"], [30.5, 83.7, 2, "81% O 2s"], [36.1, 107.6, 2, "93% F 2s"], [57.2, 60.9, 3, "99% Ru 4p", "DFT's"], [58.9, 59.9, 3, "96% Ru 4p", "DFT's"], [81.6, 37.6, 2, "96% Ru 4s", "DFT's"], [525.6, 793.9, 4, "100% O 1s", "DFT's"], [673.9, 1012.9, 2, "100% F 1s", "DFT's"]], "BEB_cross_section_Å²": {"12 eV": 0.109, "15 eV": 0.568, "20 eV": 2.16, "30 eV": 4.78, "50 eV": 7.39, "70 eV": 8.36, "100 eV": 8.71, "200 eV": 7.7, "500 eV": 4.95, "1000 eV": 3.12}, "its_peak": {"eV": 100, "Å²": 8.71}, "BEB_rate_coefficient_for_Maxwellian_electrons_m³_per_s": {"kT = 2 eV": 9e-17, "kT = 3 eV": 9.4e-16, "kT = 5 eV": 7.6e-15, "kT = 10 eV": 4.7e-14}, "agreement": "Its first level, at 10.64 eV, is 4% below ωB97M-V's vertical ionisation energy. Its peak is 20% above that on Hartree–Fock's levels, and its rate at kT = 3 eV is 77% above theirs."}, "in_ωB97M-V": {"dipole_moment_D": 0.43, "mean_polarisability_Å³": 6.12}, "atoms_in_ωB97X-D3(BJ)_Å": "Ru 0.000 0.000 0.000; O -1.563 -0.481 -0.110; O 0.920 -0.065 1.355; F 0.787 0.669 -1.529", "notes_on_the_results": {"doubts": ["Hartree–Fock settled in another electronic state than DFT's, so the sum on its levels is rougher than usual.", "The double hybrid lies 1.18 eV outside the other functionals' range for the vertical ionisation energy. Either side may be wrong, as where one determinant describes a species badly.", "In the reference determinant of B2GP-PLYP-D3(BJ), RuO2F⁺ at the neutral's structure is a mixture of spins (⟨S²⟩ is 2.32, against 2.00 for a pure triplet), which makes B2GP-PLYP-D3(BJ) less sure."]}, "run_times": ["ωB97X-D3(BJ) relaxations of a neutral species, with its vibrations, and its single points in four functionals and with spin–orbit coupling, and its ions at that structure, its Hartree–Fock orbitals and its dipole in small fields, in PySCF (4 atoms): 509 s on 4 vCPUs (AMD EPYC).", "ωB97X-D3(BJ) single points of a neutral and its cation, with the neutral's Hartree–Fock orbitals and G0W0 levels, in PySCF (4 atoms): 70 s on 4 vCPUs (Intel Xeon)."]}